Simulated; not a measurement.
{"formula": "Cu2TiAl", "space_group": "Fm-3m", "property": "surface energy and work function", "of": {"face": "(1 1 0)", "termination": "Cu2TiAl, with Cu2TiAl at 2.11 Å beneath it as cut"}, "method": {"name": "r²SCAN on a slab", "program": "dft", "known_error": "In our r²SCAN tests, work functions were 0.2 eV too low on average and up to 0.7 (37 faces of 16 crystals), and five elements' mean surface energies within 21% of measurement; compounds' are untested."}, "notes": ["The surface stress is rough: in our test on one face of a metal, it went from 0.8 to 1.9 N/m with the mesh and the thickness.", "The cut breaks 15.8 Cu–Al (2.59 Å), 15.8 Cu–Cu (2.99 Å), 15.8 Cu–Ti (2.59 Å) and 15.8 Ti–Al (2.99 Å) bonds per nm², for the two new faces together.", "The slab is bare and stoichiometric. A learned potential (PET-OMat) chose its cut and starting positions, from which r²SCAN relaxed it. A reconstruction may have been missed, and no other thickness was tried."], "structure": {"cell": {"a": 5.98}, "sites": [["Cu", "8c", 0.25, 0.25, 0.25], ["Ti", "4a", 0, 0, 0], ["Al", "4b", 0.5, 0.5, 0.5]], "relaxed_in": "r²SCAN", "starting_structure": "a measured one from the Crystallography Open Database", "slab": {"atoms": 28, "thickness_A": 14.8, "surface_cell": {"a": 4.23, "b": 5.98, "gamma": 90.0}}}, "values": {"surface_energy_J_per_m2": 1.96, "work_function_eV": 4.63, "tensile_surface_stress_averaged_over_directions_N_per_m": 2.3, "outer_atoms_move_out_from_slab_middle_A": {"Cu": -0.04, "Ti": -0.01, "Al": 0.02}}, "ground_state": {"method": "r²SCAN", "program": "dft", "energy_above_hull_meV_per_atom": 0, "magnetic_order": "none"}, "run_times": {"this_property": ["The learned potential PET-OMat, first guess at the structure, which DFT may not use (4 atoms): 7 s on 4 vCPUs (Intel Xeon).", "The learned potential PET-OMat, screening and relaxations of candidate slabs, 3 runs (at most 112 atoms): from 22 s (1 face) to 50 s (7 faces) on 16 vCPUs, summing to 1.7 min.", "r²SCAN relaxation in a fixed cell (28 atoms, 63 k-points, cell with vacuum, 6 steps): 4 s on one H100 GPU.", "r²SCAN relaxation in a fixed cell, 2 runs (cell with vacuum, 5 steps): 38 s (20 atoms, 81 k-points) and 2.3 min (40 atoms, 45 k-points) on 16 vCPUs.", "r²SCAN relaxation in a fixed cell (20 atoms, 81 k-points, cell with vacuum, 5 steps): 36 s on 4 vCPUs (Intel Xeon 6975P-C).", "r²SCAN single point, 5 runs: from 33 s (4 atoms, 4,030 k-points) to 2.3 min (28 atoms, 130 k-points, cell with vacuum) on 4 vCPUs, summing to 4.8 min.", "r²SCAN single point, 3 runs: from 31 s (20 atoms, 169 k-points, cell with vacuum) to 1.9 min (40 atoms, 104 k-points, cell with vacuum) on 16 vCPUs (AMD EPYC), summing to 2.9 min.", "Together these used 2.4 vCPU-hours and 4 s of an H100.", "These runs were for 4 cuts of its faces together."]}}